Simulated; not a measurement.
{"series": "CCHCCHO* + O* → CCHCCO* + OH*, on the clean faces of conductors", "what_changes": "the face", "about": "These values are gathered from the members' own records, and the series may have further members that aren't given here. A pair of members is compared in the methods that have both. The methods disagree on it if two put it in opposite orders, each by more than any stated margin, and it's otherwise too close to tell if one is within that margin. Signs are counted likewise. A percentage is null where the mean size is within the margin. Agreement between methods doesn't show that they're right.", "quantities": [{"quantity": "the reaction's energy, in eV", "methods_and_checks": ["Plane-wave PAW DFT. rev-vdW-DF2 made the structures and vibrations, from starts that learned potentials proposed, and r²SCAN+rVV10, optB88-vdW and RPBE are single points on those structures. optB88-vdW is close kin to rev-vdW-DF2, so their agreement shows little, and RPBE has no dispersion, so it binds large fragments too weakly. A star marks what is adsorbed. Each fragment is alone in its cell on a clean face, where a film that grows is crowded and rough. Energies are electronic, with no zero-point energy unless they say so. Against 9 binding energies of H, O and small molecules on Ru, Rh and Ir, derived from measurements, the mean absolute error was 0.33 eV (29% of the mean size) in rev-vdW-DF2, 0.49 (43%) in r²SCAN+rVV10, 0.33 (29%) in optB88-vdW and 0.29 (25%) in RPBE. In rev-vdW-DF2, all of them were too strong. RPBE's error is mostly that of NH₃ and two alkanes, which it binds too weakly or not at all. In rev-vdW-DF2, 7 differences between them of over 0.2 eV (0.61 on average) were 25% off, and 100% had the right sign. So rev-vdW-DF2 missed our pass mark (0.2 eV and 25%, with differences under 50% off and 85% right in sign). Trends between faces are barely tested. No measured case had a halogen, a precursor or a large ligand, or was on Mo or a compound."], "members": [{"member": "Ru(10-11)", "rev-vdW-DF2": 0.51, "r²SCAN+rVV10": 0.46, "optB88-vdW": 0.54, "RPBE": 0.43}, {"member": "Ru(10-15)", "rev-vdW-DF2": 0.51, "r²SCAN+rVV10": 0.51, "optB88-vdW": 0.54, "RPBE": 0.43}], "agreement": {"margin": 0.05, "all methods but RPBE": {"on_each_member's_sign": {"agree": 2, "disagree": 0}, "on_each_pair's_order": {"agree": 0, "disagree": 0, "too_close_to_tell": 1}}, "all methods": {"on_each_member's_sign": {"agree": 2, "disagree": 0}, "on_each_pair's_order": {"agree": 0, "disagree": 0, "too_close_to_tell": 1}}, "r²SCAN+rVV10 against rev-vdW-DF2": {"on_each_member's_sign": {"agree": 2, "disagree": 0}, "on_each_pair's_order": {"agree": 0, "disagree": 0, "too_close_to_tell": 1}, "mean_difference": -0.025, "mean_absolute_difference_as_percent_of_the_mean_size": 4.9, "mean_absolute_difference_in_changes_between_members_as_percent_of_their_mean_size": null}, "optB88-vdW against rev-vdW-DF2": {"on_each_member's_sign": {"agree": 2, "disagree": 0}, "on_each_pair's_order": {"agree": 0, "disagree": 0, "too_close_to_tell": 1}, "mean_difference": 0.03, "mean_absolute_difference_as_percent_of_the_mean_size": 5.9, "mean_absolute_difference_in_changes_between_members_as_percent_of_their_mean_size": null}, "RPBE against rev-vdW-DF2": {"on_each_member's_sign": {"agree": 2, "disagree": 0}, "on_each_pair's_order": {"agree": 0, "disagree": 0, "too_close_to_tell": 1}, "mean_difference": -0.08, "mean_absolute_difference_as_percent_of_the_mean_size": 15.7, "mean_absolute_difference_in_changes_between_members_as_percent_of_their_mean_size": null}}}, {"quantity": "the barrier, as the rise from the reactants to the highest of them, the top and the products, in eV", "methods_and_checks": ["Plane-wave PAW DFT. rev-vdW-DF2 made the structures and vibrations, from starts that learned potentials proposed, and r²SCAN+rVV10, optB88-vdW and RPBE are single points on those structures. optB88-vdW is close kin to rev-vdW-DF2, so their agreement shows little, and RPBE has no dispersion, so it binds large fragments too weakly. A star marks what is adsorbed. Each fragment is alone in its cell on a clean face, where a film that grows is crowded and rough. Energies are electronic, with no zero-point energy unless they say so. Against 15 barriers of small molecules on Ru, Rh, Ir and NiAl, derived from measurements (three are those of functionals that match molecular beams, one of them RPBE), the mean absolute error was 0.41 eV (46% of the mean size) in rev-vdW-DF2, 0.50 (55%) in r²SCAN+rVV10, 0.35 (39%) in optB88-vdW and 0.16 (18%) in RPBE. On average rev-vdW-DF2 put the 7 from the gas 0.56 eV (77%) too low, the 5 splittings on the surface 0.29 eV (31%) too low and the 3 recombinations 0.28 eV (22%) too high. In rev-vdW-DF2, 29 differences between them of over 0.2 eV (0.87 on average) were 58% off, and 86% had the right sign. So rev-vdW-DF2 missed our pass mark (0.2 eV and 25%, with differences under 50% off and 85% right in sign). RPBE met it. Trends between faces are barely tested. No measured case had a halogen, a precursor or a large ligand, or was on Mo or a silicide."], "members": [{"member": "Ru(10-11)", "rev-vdW-DF2": 1.83, "r²SCAN+rVV10": 1.87, "optB88-vdW": 1.94, "RPBE": 1.96}, {"member": "Ru(10-15)", "rev-vdW-DF2": 2.22, "r²SCAN+rVV10": 2.42, "optB88-vdW": 2.27, "RPBE": 2.09}], "agreement": {"margin": 0.05, "all methods but RPBE": {"on_each_member's_sign": {"agree": 2, "disagree": 0}, "on_each_pair's_order": {"agree": 1, "disagree": 0}}, "all methods": {"on_each_member's_sign": {"agree": 2, "disagree": 0}, "on_each_pair's_order": {"agree": 1, "disagree": 0}}, "r²SCAN+rVV10 against rev-vdW-DF2": {"on_each_member's_sign": {"agree": 2, "disagree": 0}, "on_each_pair's_order": {"agree": 1, "disagree": 0}, "mean_difference": 0.12, "mean_absolute_difference_as_percent_of_the_mean_size": 5.9, "mean_absolute_difference_in_changes_between_members_as_percent_of_their_mean_size": 41.0}, "optB88-vdW against rev-vdW-DF2": {"on_each_member's_sign": {"agree": 2, "disagree": 0}, "on_each_pair's_order": {"agree": 1, "disagree": 0}, "mean_difference": 0.08, "mean_absolute_difference_as_percent_of_the_mean_size": 4.0, "mean_absolute_difference_in_changes_between_members_as_percent_of_their_mean_size": 15.4}, "RPBE against rev-vdW-DF2": {"on_each_member's_sign": {"agree": 2, "disagree": 0}, "on_each_pair's_order": {"agree": 1, "disagree": 0}, "mean_difference": 0.0, "mean_absolute_difference_as_percent_of_the_mean_size": 6.4, "mean_absolute_difference_in_changes_between_members_as_percent_of_their_mean_size": 66.7}}}]}